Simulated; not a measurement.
{"formula": "Ca2CuRh3O8", "space_group": "Cm", "property": "magnetic ground state among collinear orders", "method": {"name": "r²SCAN+U (U = 3 eV on Cu)", "program": "dft", "known_error": "It can choose the wrong order, or give one to a crystal that really has none, and on three antiferromagnets of divalent Cu in our tests, r²SCAN with a U made the strongest coupling 1.3 to 1.9 times the measured one. Its competing phases and elements may have used one too. Put on one zero, their energies agreed within 0.13 meV per atom in nine of ten, but about one magnetic run in fifty ended in another state."}, "notes": ["The moments are spins alone, and a site's is that within a sphere whose radius is about 0.4 of its atom's shortest bond. That holds only a third to three quarters of a 4d or 5d ion's spin.", "A label such as Rh1 counts that element's sites, in the structure's order.", "Where Cu is beyond divalent, the gap and the moments can be false: r²SCAN with a U gave both to LaCuO₃, whose films are paramagnetic metals (Wang et al., arXiv:2504.07369, 2025).", "With a U, an order of the d orbitals can distort a crystal far more than it really does."], "caution": "Some of these results are doubtful; see the notes after them.", "structure": {"cell": {"a": 10.454, "b": 6.303, "c": 6.612, "beta": 125.64}, "sites": [["Ca", "2a", 0, 0, 0], ["Ca", "2a", 0.3681, 0, 0.1065], ["Cu", "2a", 0.56, 0, 0.7109], ["Rh", "2a", 0.0023, 0, 0.4949], ["Rh", "4b", 0.2531, 0.2516, 0.4992], ["O", "2a", 0.2435, 0, 0.6906], ["O", "2a", 0.2655, 0, 0.3184], ["O", "2a", 0.7373, 0, 0.6845], ["O", "2a", 0.7635, 0, 0.3102], ["O", "4b", 0.0193, 0.22, 0.295], ["O", "4b", 0.4964, 0.2813, 0.7118]], "relaxed_in": "r²SCAN+U (U = 3 eV on Cu)", "starting_structure": "a calculated one from the Alexandria database"}, "values": {"magnetic_order": "antiferromagnetic", "kind_of_order_is_decided_in_this_method": true, "net_moment_μB_per_formula_unit": 0.0, "site_moments_μB": {"Cu": [0.47, -0.47], "Rh1": [0.32, -0.32], "Rh2": [0.12, -0.12], "O2": [0.04, -0.04], "O5": [0.07, -0.07], "O3": [0.13, -0.13], "O6": [0.08, -0.08]}, "list_of_orders": [{"order": "the ground state's order (spins opposed in none of the Cu–Rh1 pairs at 3.36 Å, none at 4.51 Å and all at 5.11 Å)", "energy_meV_per_magnetic_atom": -17.6}, {"order": "spins opposed in none of the Cu–Rh1 pairs at 3.36 Å, all at 4.51 Å and all at 5.11 Å", "energy_meV_per_magnetic_atom": -17.0}, {"order": "spins opposed in none of the Cu–Rh1 pairs at 3.36 Å, all at 4.51 Å and none at 5.11 Å", "energy_meV_per_magnetic_atom": -1.2}, {"order": "parallel spins", "energy_meV_per_magnetic_atom": 0}]}, "ground_state": {"method": "r²SCAN+U", "program": "dft", "energy_above_hull_meV_per_atom": 69}, "notes_on_the_results": {"notes": ["By their coarse meshes of k-points, the list's energies can be several meV off.", "The crystal's relaxation began in space group R3m with 14 atoms in the primitive cell, and didn't keep that symmetry.", "Spins are parallel out to 4.51 Å, and opposed in all of the Cu–Rh1 pairs at 5.13 Å and in all at 5.58 Å.", "This is the lowest state found from 19 collinear starts. The list's distances and energies, per magnetic atom, are from rougher runs with fewer k-points, on the structure relaxed from parallel spins. With the two compared states relaxed and with the full k-points, this state lies 20 meV per magnetic atom below parallel spins. The list leaves out further states, from +1.7 up. The atoms that count as magnetic here are all of the Cu and 1/3 of the Rh.", "The electrons with a U may settle in several states, and this is the lowest that a search found in this cell. The orbitals with a U have less symmetry than the starting structure, and the atoms were free to follow. A run that starts from free atoms' orbitals, with high parallel spins, ends instead in a metal. That lies 2 meV per atom above the lowest state that a search of the orbitals finds, with both on a starting guess that a learned potential had relaxed and DFT hadn't.", "The crystal has moments on Rh, which has no U, and in our tests on such compounds so narrow a gap in r²SCAN+U was typically a seventh of HSE06's.", "The ground state leaves out spin–orbit coupling, which is strong on Rh, and can change or remove the moments, and with them the order and any gap."]}}